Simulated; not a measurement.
{"material": "amorphous SiO₂/largely crystalline HfO₂ with an oxide layer of 75% Al and 25% Hg", "family": "dipole layers between amorphous silica and largely crystalline hafnia", "design": {"dopant": "Al", "codopant": "Hg", "share": 25}, "added_cations_1e14_per_cm2": {"Al": 5.44, "Hg": 1.81}, "method": "Learned potentials made this structure. NEP89 quenched the two films, and PET-MAD relaxed them, and then, with every mass set to 25 u, melted the middle of the stack at 5000 K, held it at 3200 K for 4.5 ps, cooled it to 1400 K in 9 ps and then to 100 K, and relaxed it. r²SCAN at 500 eV (PAW, Γ point, dipole correction) then relaxed it for up to 12 steps, towards 0.12 eV/Å. Atoms tagged 0 stayed where the potentials put them, and those tagged 2 moved as one body. The undoped stacks' and crystalline oxides' values were calculated beforehand in the DFT code, with the same PAW files. A threshold shift is the vacuum step of a blank, which is the same stack with a layer of HfO₂, less this stack's.", "check_against_measurements": "This method missed its check: for six elements, differences between mean shifts were 0.32 V off, where 0.25 was allowed and predicting no change gives 0.44. That supports a large change's direction, and not its size. The other quantities are unchecked. Measured with Al alone, in other stacks: +40 mV for each 10¹⁴/cm² (Suarez-Segovia et al., IEEE Electron Device Letters), and +0.12 V for 0.56 nm of its oxide (Zheng et al., IEEE Transactions on Electron Devices, 2022). No measured shift was compared for Hg.", "limits": "There is no silicon channel, gate metal or fixed charge, and the layer was put at the interface by hand. The potentials have no explicit long-range electrostatics. PET-MAD's energies favour large dipoles more than r²SCAN's do, so it probably exaggerates differences between layers. The slab's free faces can set its gap. The melt's height is fixed by an assumed volume for each oxide, which the added thickness mostly repeats.", "note": "This is one small glass. Its step scatters from glass to glass by 0.6 to 1.2 V, depending on the layer, so only the mean of many is a prediction. A state's shares are as the DFT code divides it among the atoms, and another division would give other shares.", "zero_of_the_shifts": "The blank only adds HfO₂ to HfO₂, which should shift nothing, yet its vacuum step lies 0.26 ± 0.05 V from that of the stack with no layer, for an unknown cause. So the zero of these shifts is unsure by about that much, and those from the blank were mostly more negative than the measured ones.", "threshold_shift_of_all_cells_V": {"mean": -0.363, "standard_error": 0.088, "cells": 101, "mean_from_the_stack_with_no_layer": -0.082}, "r2SCAN": {"vacuum_step_hafnia_less_silica_eV": -2.45, "slab_gap_eV": 1.4, "highest_filled_state_shares": {"O": 0.96, "Si": 0.03, "Hf": 0.0, "Hg": 0.0, "Al": 0.01}, "lowest_empty_state_shares": {"O": 0.48, "Si": 0.02, "Hf": 0.05, "Hg": 0.44, "Al": 0.01}, "threshold_shift_V": 1.111, "largest_force_left_eV_per_angstrom": 0.618, "dopants": {"Al": {"effective_coordination_number": 4.23, "oxygen_bond_angstrom": 1.786, "share_of_its_oxygens_on_Si": 0.45, "share_of_its_oxygens_on_Hf": 0.5}, "Hg": {"effective_coordination_number": 2.2, "oxygen_bond_angstrom": 2.075, "share_of_its_oxygens_on_Si": 0.6, "share_of_its_oxygens_on_Hf": 0.2}}, "Si_O_Si_bridges": 40, "oxygens_on_one_Si": 16, "O_O_bonds": 0}, "structure_from_the_learned_potentials": {"cell_angstrom": [10.5, 10.5, 29.0], "elements": "O Si O O O O Si O O O Si O O O Si O O Si O Si O Si O O O Si O Si Si O Si Si O O O O Si O O O O O Si O O O O O Si Si Si Si O O O O O O O O Si O O Si Si Si O O Si O Si O Hf O O O Hf Hf Hf O O O Hf Hf O O O Hf Hf O O Hf O O O O Hf O O Hf Hf Hf O O O O O O Hf O Hf O O O O O Hf O Hf Hf O Hf O Hf O O O O O O Hf O Hf O O O O O Hf Hf O O O O O O O Hg Al O Hg Al O Al O Al O Al O Al O O O", "tags": "1010111101100101101110101000101111011100001000010010101001000001011011002222222111221221121211111221122211222111212121212121212122112212121112111111111111111111111", "positions_angstrom": [[5.405, 9.363, 16.923], [9.276, 6.598, 9.052], [1.09, 0.063, 10.796], [2.996, 5.014, 5.335], [3.914, 9.207, 11.939], [9.155, 6.65, 12.992], [8.316, 2.967, 12.252], [0.102, 8.735, 12.315], [1.563, 6.036, 7.066], [8.775, 6.131, 10.487], [10.279, 10.251, 11.752], [9.256, 2.443, 7.62], [2.486, 1.594, 9.06], [10.399, 7.929, 14.875], [8.118, 1.306, 7.509], [8.918, 10.261, 10.905], [4.288, 6.195, 12.46], [5.619, 5.34, 8.606], [10.203, 0.753, 13.016], [2.184, 1.243, 10.606], [7.304, 1.852, 11.755], [3.418, 9.474, 7.589], [2.591, 10.464, 13.877], [8.483, 7.932, 8.534], [4.769, 7.646, 10.234], [4.455, 5.193, 6.038], [5.246, 6.572, 5.676], [1.819, 4.564, 6.403], [4.072, 8.621, 16.483], [4.248, 5.209, 7.696], [2.207, 0.328, 15.414], [0.461, 3.576, 10.562], [8.561, 2.615, 13.91], [9.488, 3.14, 11.092], [0.328, 7.123, 8.999], [6.724, 6.86, 11.912], [10.472, 7.526, 13.341], [0.973, 4.94, 11.318], [0.644, 3.569, 8.907], [4.739, 2.2, 7.752], [10.146, 8.079, 6.625], [4.772, 8.794, 7.014], [8.104, 6.026, 11.949], [6.522, 4.073, 8.087], [7.016, 1.912, 6.475], [3.622, 9.763, 9.192], [6.17, 6.789, 8.134], [5.99, 10.024, 10.543], [5.922, 2.996, 6.996], [5.887, 7.631, 6.761], [4.612, 9.25, 10.437], [8.675, 8.676, 7.108], [0.581, 0.086, 15.519], [8.685, 10.321, 7.157], [1.509, 2.569, 11.204], [0.257, 4.085, 6.3], [2.465, 3.141, 6.924], [7.742, 4.506, 12.38], [2.119, 8.528, 7.442], [7.323, 1.287, 8.924], [10.026, 3.853, 7.753], [3.101, 0.407, 6.856], [5.366, 3.873, 5.736], [5.279, 6.499, 11.244], [0.922, 7.451, 7.505], [3.805, 0.077, 12.8], [3.484, 1.114, 11.578], [9.201, 5.213, 8.153], [1.204, 4.884, 12.934], [5.452, 5.241, 10.202], [3.167, 1.871, 7.604], [7.318, 8.254, 6.271], [9.635, 2.495, 22.135], [8.28, 9.499, 23.596], [3.029, 5.995, 23.605], [8.28, 5.994, 23.597], [9.648, 5.994, 22.128], [6.978, 4.242, 23.234], [9.647, 9.496, 22.127], [9.298, 6.121, 19.983], [9.493, 5.281, 15.895], [9.393, 9.448, 20.01], [1.733, 7.745, 23.235], [6.985, 7.746, 23.227], [9.602, 4.251, 18.224], [8.221, 0.759, 21.645], [5.83, 2.497, 23.663], [0.031, 2.368, 18.134], [8.007, 7.7, 19.5], [2.971, 4.237, 21.654], [1.449, 3.896, 17.526], [1.725, 0.747, 23.242], [6.618, 4.296, 18.048], [4.169, 9.462, 19.89], [3.868, 7.506, 17.747], [6.756, 6.014, 19.977], [3.422, 6.269, 14.199], [0.577, 2.495, 23.665], [5.5, 4.243, 21.85], [2.84, 3.902, 15.928], [2.661, 4.246, 19.416], [4.395, 5.995, 22.133], [0.252, 4.243, 21.852], [5.84, 6.0, 23.655], [9.333, 0.632, 18.091], [9.397, 2.436, 19.965], [2.984, 7.747, 21.651], [5.499, 0.749, 21.851], [4.383, 2.496, 22.142], [4.133, 2.67, 20.061], [5.462, 2.582, 18.509], [4.115, 5.974, 19.946], [5.841, 9.494, 23.657], [6.847, 9.453, 19.565], [5.51, 7.747, 21.839], [10.004, 2.446, 15.971], [6.978, 0.748, 23.234], [4.163, 0.918, 18.25], [4.395, 9.497, 22.135], [2.679, 0.712, 19.513], [3.021, 2.498, 23.623], [2.822, 7.692, 19.524], [8.222, 4.236, 21.646], [8.107, 4.337, 19.557], [0.588, 5.999, 23.659], [4.409, 5.024, 15.376], [3.029, 9.498, 23.607], [6.588, 0.957, 18.092], [0.251, 0.75, 21.852], [2.97, 0.759, 21.656], [5.572, 5.991, 18.338], [1.588, 9.253, 19.573], [1.727, 4.242, 23.241], [8.272, 2.497, 23.614], [6.999, 7.226, 17.836], [0.262, 7.746, 21.842], [1.884, 5.754, 15.934], [8.235, 7.747, 21.641], [7.985, 0.76, 19.543], [0.32, 5.706, 17.217], [1.601, 2.553, 19.666], [0.587, 9.492, 23.658], [6.899, 2.597, 19.927], [2.822, 9.67, 16.406], [1.633, 6.084, 19.064], [3.993, 4.111, 17.863], [10.496, 4.166, 13.624], [5.862, 2.678, 15.364], [9.958, 9.209, 15.902], [1.336, 6.537, 13.261], [6.807, 10.411, 14.443], [5.458, 10.062, 18.523], [1.218, 0.646, 18.147], [0.076, 9.775, 18.65], [10.116, 8.464, 17.515], [9.749, 1.158, 14.654], [2.605, 1.88, 15.725], [7.394, 0.583, 10.513], [4.154, 7.876, 15.076], [9.479, 3.822, 14.962], [5.097, 0.519, 13.657], [2.533, 4.356, 13.729], [8.659, 10.28, 15.232]]}, "structure_after_r2SCAN": {"cell_angstrom": [10.5, 10.5, 29.0], "elements": "O Si O O O O Si O O O Si O O O Si O O Si O Si O Si O O O Si O Si Si O Si Si O O O O Si O O O O O Si O O O O O Si Si Si Si O O O O O O O O Si O O Si Si Si O O Si O Si O Hf O O O Hf Hf Hf O O O Hf Hf O O O Hf Hf O O Hf O O O O Hf O O Hf Hf Hf O O O O O O Hf O Hf O O O O O Hf O Hf Hf O Hf O Hf O O O O O O Hf O Hf O O O O O Hf Hf O O O O O O O Hg Al O Hg Al O Al O Al O Al O Al O O O", "tags": "1010111101100101101110101000101111011100001000010010101001000001011011002222222111221221121211111221122211222111212121212121212122112212121112111111111111111111111", "positions_angstrom": [[5.233, 9.791, 16.481], [9.276, 6.598, 9.052], [0.99, 0.196, 10.856], [2.996, 5.014, 5.335], [3.838, 9.304, 11.937], [9.0, 6.898, 12.993], [8.209, 3.141, 12.041], [-0.038, 9.065, 12.581], [1.563, 6.036, 7.066], [8.747, 6.24, 10.506], [10.158, 10.486, 11.793], [9.256, 2.443, 7.62], [2.486, 1.594, 9.06], [10.39, 7.96, 14.977], [8.118, 1.306, 7.509], [8.809, 10.362, 10.967], [4.129, 6.211, 12.282], [5.619, 5.34, 8.606], [9.97, 1.191, 12.909], [2.108, 1.352, 10.587], [7.166, 2.026, 11.643], [3.418, 9.474, 7.589], [2.359, 10.607, 13.683], [8.483, 7.932, 8.534], [4.73, 7.724, 10.185], [4.455, 5.193, 6.038], [5.246, 6.572, 5.676], [1.819, 4.564, 6.403], [3.955, 8.905, 16.148], [4.248, 5.209, 7.696], [1.997, 0.503, 15.206], [0.411, 3.652, 10.498], [8.1, 2.989, 13.833], [9.384, 3.269, 10.931], [0.328, 7.123, 8.999], [6.586, 6.979, 11.919], [10.353, 7.697, 13.377], [0.884, 5.072, 11.151], [0.644, 3.569, 8.907], [4.739, 2.2, 7.752], [10.146, 8.079, 6.625], [4.772, 8.794, 7.014], [8.011, 6.243, 11.904], [6.522, 4.073, 8.087], [7.016, 1.912, 6.475], [3.622, 9.763, 9.192], [6.17, 6.789, 8.134], [5.936, 10.094, 10.631], [5.922, 2.996, 6.996], [5.887, 7.631, 6.761], [4.575, 9.313, 10.436], [8.675, 8.676, 7.108], [0.38, 0.214, 15.358], [8.685, 10.321, 7.157], [1.428, 2.668, 11.224], [0.257, 4.085, 6.3], [2.465, 3.141, 6.924], [7.61, 4.687, 12.23], [2.119, 8.528, 7.442], [7.323, 1.287, 8.924], [10.026, 3.853, 7.753], [3.101, 0.407, 6.856], [5.366, 3.873, 5.736], [5.206, 6.562, 11.153], [0.922, 7.451, 7.505], [3.674, 0.211, 12.728], [3.445, 1.239, 11.502], [9.201, 5.213, 8.153], [1.038, 5.042, 12.749], [5.458, 5.27, 10.204], [3.167, 1.871, 7.604], [7.318, 8.254, 6.271], [9.431, 2.974, 21.734], [8.076, 9.977, 23.195], [2.825, 6.473, 23.204], [8.076, 6.473, 23.196], [9.444, 6.472, 21.727], [6.774, 4.721, 22.834], [9.444, 9.974, 21.726], [9.125, 6.586, 19.579], [9.418, 5.559, 15.521], [9.177, 9.964, 19.656], [1.529, 8.223, 22.834], [6.781, 8.224, 22.826], [9.494, 4.726, 17.855], [8.017, 1.237, 21.244], [5.626, 2.975, 23.262], [-0.138, 2.799, 17.871], [7.935, 8.202, 19.047], [2.768, 4.716, 21.253], [1.263, 4.235, 17.075], [1.521, 1.225, 22.842], [6.464, 4.723, 17.601], [3.973, 9.911, 19.424], [3.809, 7.854, 17.412], [6.609, 6.495, 19.561], [3.283, 6.466, 13.985], [0.374, 2.974, 23.264], [5.296, 4.721, 21.45], [2.696, 4.024, 15.674], [2.513, 4.692, 19.077], [4.192, 6.474, 21.732], [0.048, 4.721, 21.451], [5.636, 6.479, 23.254], [9.166, 1.075, 17.744], [9.191, 2.919, 19.571], [2.78, 8.226, 21.25], [5.295, 1.228, 21.45], [4.179, 2.975, 21.741], [3.934, 3.129, 19.67], [5.304, 3.051, 18.192], [3.921, 6.392, 19.551], [5.637, 9.972, 23.256], [6.661, 9.932, 19.086], [5.306, 8.225, 21.438], [9.853, 2.693, 15.677], [6.774, 1.226, 22.833], [3.998, 1.392, 17.85], [4.191, 9.975, 21.734], [2.527, 1.144, 19.138], [2.817, 2.976, 23.222], [2.661, 8.141, 19.162], [8.018, 4.714, 21.245], [7.963, 4.819, 19.167], [0.384, 6.477, 23.258], [4.495, 4.956, 14.914], [2.825, 9.976, 23.206], [6.416, 1.466, 17.603], [0.048, 1.228, 21.451], [2.766, 1.237, 21.255], [5.478, 6.452, 17.971], [1.39, 9.662, 19.194], [1.523, 4.721, 22.84], [8.068, 2.975, 23.213], [6.875, 7.68, 17.396], [0.058, 8.224, 21.441], [2.023, 6.063, 15.641], [8.031, 8.226, 21.24], [7.777, 1.217, 19.155], [0.266, 6.09, 16.818], [1.424, 3.017, 19.287], [0.384, 9.971, 23.257], [6.71, 3.056, 19.555], [2.626, 9.846, 16.177], [1.483, 6.517, 18.579], [3.805, 4.436, 17.439], [10.254, 4.332, 13.328], [6.148, 3.969, 14.145], [9.718, 9.359, 15.748], [1.181, 6.7, 13.098], [6.607, 10.626, 14.347], [5.28, 10.545, 18.072], [1.053, 1.071, 17.8], [-0.117, 10.238, 18.347], [9.728, 8.816, 17.408], [9.621, 1.279, 14.61], [2.405, 2.06, 15.461], [7.305, 0.646, 10.5], [4.069, 8.077, 14.776], [9.339, 4.059, 14.727], [4.859, 0.728, 13.689], [2.316, 4.499, 13.601], [8.481, 10.421, 15.017]]}, "run_times": ["melt and quench of 2 cells with the learned potential PET-MAD, 64 runs (163 atoms): 2,232 to 5,127 s each on 4 vCPUs (AMD EPYC, Intel Xeon).", "r²SCAN relaxation, 123 runs (163 atoms): 96 to 1,731 s each on 16 vCPUs (AMD EPYC, Intel Xeon).", "HSE06 single point, 3 runs (163 atoms): 412 to 767 s each on 16 vCPUs (AMD EPYC, Intel Xeon)."]}